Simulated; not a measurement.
{"formula": "TiGeSi", "space_group": "C2/c", "property": "vacancy", "of": {"defect": "Ti vacancy", "charge": 0}, "method": {"name": "r²SCAN supercell, relaxed in a fixed cell", "program": "dft", "known_error": "In 25 pure metals the vacancy's energy was 0.3 eV from the measured one on average and up to 1.1 eV off; no alloy or metallic compound was checked, and of magnetic compounds only two oxides, whose O vacancies were 0.3 and 0.9 eV too high."}, "notes": ["It is in a supercell of 48 atoms that repeats every 9.8 Å.", "In the compound the chemical potential of Ti is at most its element's, and wherever it is lower, the vacancy costs less by as much."], "values": {"formation_energy_with_its_atom_put_in_its_element_eV": 3.62, "the_same_with_no_atom_moved_eV": 3.92, "element_as": "ω-Ti (space group P6/mmm, lower in r²SCAN than its usual form)", "change_of_net_moment_muB": 0.0}, "structure": {"cell": {"a": 4.901, "b": 8.438, "c": 4.963, "beta": 119.43}, "sites": [["Ti", "4e", 0, 0.1237, 0.25], ["Ge", "4e", 0, 0.7927, 0.25], ["Si", "4e", 0, 0.4634, 0.25]], "relaxed_in": "r²SCAN", "starting_structure": "an ordered model of a disordered alloy, made by putting other elements into a structure from the Materials Project or the Crystallography Open Database and relaxing it with the learned potential PET-OMat"}, "ground_state": {"method": "r²SCAN", "program": "dft", "energy_above_hull_meV_per_atom": 96, "magnetic_order": "none"}, "notes_on_the_results": {"notes": ["Relaxing moves the nearest atoms: 5 Ge by 0.03 to 0.16 Å inwards; 5 Si by between 0.07 Å inwards and 0.08 Å outwards.", "A learned potential (PET-OMat) gave DFT its first guess, and found no other low minimum by pushing the atoms around this vacancy.", "The remaining notes are on the crystal's structure and ground state.", "Another structure of this formula, one from Alexandria in space group Cmcm, lies 40 meV per atom below the crystal."]}, "run_times": {"this_property": ["The learned potential PET-OMat, relaxations of a supercell with a vacancy (47 atoms, 1 defect position): 42 s on 16 vCPUs (AMD EPYC).", "r²SCAN relaxation in a fixed cell, 2 runs (3×3×3 k-mesh): 36 s (48 atoms, 4 steps) and 40 s (47 atoms, 5 steps) on 16 vCPUs (AMD EPYC).", "r²SCAN single point, 5 runs: from 12 s (6 atoms, 1,536 k-points) to 2.0 min (47 atoms, 192 k-points) on 16 vCPUs (AMD EPYC), summing to 5.0 min.", "r²SCAN single point (6 atoms, 216 k-points): 7 s on 4 vCPUs (AMD EPYC).", "Together these used 1.9 vCPU-hours.", "Its runs, timed or not, include those on the perfect crystal, but not any shared ones behind its element's energy."]}}